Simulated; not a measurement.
{"formula": "Ca2MgSi2O7", "space_group": "P-42_1m", "property": "the elastic constants, and the bulk, shear and Young's moduli", "method": {"name": "small strains, starting from the crystal as relaxed in LAK", "program": "VASP 6.6.1", "run_in": "LAK", "as_run": ["VASP strained the relaxed crystal, in LAK."], "in_general": "The cell is strained slightly along each independent direction, its atoms are relaxed, and the elastic constants are read from the stresses, in the ground state's own method and magnetic order. The moduli are Hill's means for a dense polycrystal at 0 K. They say how a perfect crystal gives at first, and nothing of when it yields or breaks. Our DFT code, VASP or ABINIT gives the forces and stresses, and our own scripts fit the constants to them. Outside our DFT code they also relax the atoms, and they correct VASP's stress for its cutoff."}, "notes": ["VASP strained the relaxed crystal, in LAK."], "structure": {"cell": {"a": 7.835, "c": 4.994}, "sites": [["Ca", "4e", 0.168, 0.668, 0.4955], ["Mg", "2a", 0, 0, 0], ["Si", "4e", 0.3595, 0.8595, 0.0681], ["O", "2c", 0, 0.5, 0.8144], ["O", "4e", 0.3588, 0.8588, 0.7478], ["O", "8f", 0.0817, 0.1853, 0.7832]], "relaxed_in": "LAK", "starting_structure": "a calculated one from the Materials Project"}, "values": {"bulk_modulus_in_GPa": 101, "shear_modulus_in_GPa": 43, "Young's_modulus_in_GPa": 112}, "notes_on_the_results": {"notes": ["Elastic constants in GPa (atoms relaxed under strains of about 1%, x along a and y in the plane of a and b): C₁₁ = 166, C₁₂ = 90.5, C₁₃ = 56.3, C₃₃ = 170, C₄₄ = 30.4, C₆₆ = 66.0.", "A polycrystal, by Hill's mean: bulk modulus 101 GPa, shear modulus 42.8 GPa, Young's modulus 112 GPa, Poisson's ratio 0.31."]}, "run_times": {"this_calculation": ["The learned potential PET-OMat, finite-difference Hessian to precondition DFT's relaxation, 5 runs (24 atoms): 14 to 20 s each on 4 vCPUs (Intel Xeon), summing to 79 s.", "VASP, LAK relaxation in a fixed cell for the elastic constants, 5 runs (24 atoms, 72 k-points): from 5.3 min (3 steps) to 12 min (4 steps) on 16 vCPUs, summing to 46 min.", "Together these used 12 vCPU-hours."]}}